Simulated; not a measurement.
{"formula": "TiV3", "space_group": "Fm-3m", "property": "orbital make-up of the electronic states", "method": {"name": "r²SCAN, with Löwdin's projections of the states", "program": "our DFT code", "known_error": "In our tests on 61 crystals, our DFT code and VASP agreed within 0.05 eV on a centre and 1 point on a share nine times in ten, but another choice of orbitals often changes a share by 10 to 60% of itself, and typically moves a centre by 0.1 eV, or by 0.3 for an early metal's d and 0.7 for a metal's p."}, "notes": ["Our DFT code projects the states on free atoms' orbitals, made orthogonal by Löwdin's method, and our own script averages over energy, so counts and shares are approximate.", "A shell's centre is the mean energy of the middle 80% of its filled states, over all its element's atoms, and its marks are the means around their 10% and 90% points. Its count includes its share of the bonds, so a formally empty shell has one too.", "Energies are from the Fermi level, and states are counted down to −17 eV. A shell may have gaps between its marks, so its centre is a mean and needn't be a level. Weight in a distant band can pull a mark far out, and the centre too.", "Densities of states are of both spins, and are converged to about 5%, except beside narrow peaks and in dips. Those at the Fermi level are averaged over about 0.1 eV, so beside a steep edge they take in its tail.", "The rest of the states lies in shells that aren't named, such as most elements' outer s, or in no orbital, as between the atoms. Most metals' empty p shells aren't projected on, so their neighbours' counts and shares take in part of that weight.", "The remaining notes are on the crystal's structure and ground state.", "r²SCAN can give a metal moments that are too large, or that the real one lacks, and can choose the wrong order.", "r²SCAN's large moments on V made several metals' volumes over 5% too large in our tests."], "caution": "The crystal's structure or ground state is in some doubt; see the notes after the results.", "values": {"filled_shells": {"Ti 3d": {"electrons_per_atom": 3.0, "centre_eV": -1.56, "lower_mark_eV": -3.0, "upper_mark_eV": -0.3}, "V 3d": {"electrons_per_atom": 3.9, "centre_eV": -1.62, "lower_mark_eV": -2.8, "upper_mark_eV": -0.5}}, "states_at_the_fermi_level_per_eV_per_atom": 1.18, "mean_states_per_eV_per_atom_in_ranges_from_the_fermi_level": {"−1.5 to 0 eV": 1.35, "−0.3 to 0 eV": 1.14, "0 to 0.3 eV": 1.24, "0 to 1.5 eV": 1.04}, "shares_at_the_fermi_level_percent": {"V 3d": 65, "Ti 3d": 24, "the rest": 12}, "states_at_the_fermi_level_per_eV_per_atom_of_its_element": {"Ti 3d": 1.12, "V 3d": 1.02}}, "structure": {"cell": {"a": 6.2}, "sites": [["Ti", "4a", 0, 0, 0], ["V", "4b", 0.5, 0.5, 0.5], ["V", "8c", 0.25, 0.25, 0.25]], "relaxed_in": "r²SCAN", "starting_structure": "a calculated one from the Alexandria database"}, "ground_state": {"method": "r²SCAN", "program": "our DFT code", "energy_above_hull_meV_per_atom": 21, "magnetic_order": "ferrimagnetic", "kind_of_order_is_decided_in_this_method": false}, "notes_on_the_results": {"notes": ["Within 1.5 eV of the Fermi level the density of states, per eV and atom and averaged over about 0.1 eV, is highest (2.02) at −1.35 eV. It stays above half of that from −1.93 to −0.63 eV, which reaches beyond those 1.5 eV. Within 1.5 eV of the Fermi level it is lowest (0.71) at +0.90 eV.", "The remaining notes are on the crystal's structure and ground state.", "The magnetic order is undecided, since most of the net moment is that of V spins, alone or in chains or layers, on which the other spins' couplings largely cancel, and no order was obtained that differs only in that these alternate."]}, "run_times": {"this_property": ["Our DFT code, r²SCAN single point with density of states (4 atoms, 10×10×10 k-mesh, 18×18×18 k-mesh for the density of states, spin-polarised): 54 s on 4 vCPUs (Intel Xeon)."]}}